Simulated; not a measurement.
{"subject": "anatase TiO₂ with Hf on 1.56% of the Ti sites (4.6×10²⁰ cm⁻³)", "series": ["Dopants on 1.56% of the Ti sites of anatase TiO₂ (4.6×10²⁰ cm⁻³)", "Hf on Ti in anatase TiO₂"], "host": {"name": "anatase TiO₂", "space_group": "I4_1/amd", "conventional_vectors_ang": {"a": [3.778, 0.0, 0.0], "b": [0.0, 3.778, 0.0], "c": [0.0, 0.0, 9.58]}, "about": "Its lattice was relaxed beforehand in our DFT code, with r²SCAN.", "conduction_edge_at": "Γ", "valence_edge_at": "0.86 of the way from Γ to X"}, "cell": {"about": "One neutral dopant in a periodic cell with the undoped lattice, so the dopants form an ordered array, all of them substitutional, with no pairs, clusters or compensating defects. It doesn't show whether so much can be dissolved, or how much of it would be active in a real sample. In particular, one neutral dopant can't form a negative DX centre by taking another's electron.", "formula": "Ti63O128Hf", "nearest_dopants_apart_ang": 14.3, "vectors_ang": [[-7.555, -7.555, 9.58], [-7.555, 7.555, -9.58], [7.555, -7.555, -9.58]]}, "structure": {"method": "r²SCAN in VASP 6.6.1 (our patched build), on a k-mesh of 3×3×3, through Γ, with our own optimiser. PBEsol first relaxed 6 starts with no symmetry in a cell of 96 atoms: the dopant on its site, with its neighbours moved out or in, with a bond broken in either of two ways, and shaken. r²SCAN then relaxed the lowest few there, each with the symmetry that it nearly had, and the best once more with no symmetry and a bond stretched. The lowest, and up to three others that might be lower at this concentration, were then relaxed in this cell. A form with less symmetry is taken only if it's lower by about 0.03 eV. In r²SCAN, a dopant whose valence differs from the replaced atom's began with a moment, and unless one is given lost it, or was lower without it. A hybrid's own relaxation, which wasn't run, might trap a carrier that this leaves free.", "site": "Ti site, beside 6 O", "point_group": "-42m", "keeps_the_site's_symmetry": true, "dopant's_move_ang": 0.0, "bonds_ang": ["O 2.011", "O 2.011", "O 2.011", "O 2.011", "O 2.087", "O 2.087"], "the_replaced_atom's_bonds_ang": ["O 1.932", "O 1.932", "O 1.932", "O 1.932", "O 1.988", "O 1.988"], "atoms_near_the_dopant_ang": ["Hf 0.000 0.000 0.000", "O 0.000 -1.955 -0.471", "O 1.955 0.000 0.471", "O -1.955 0.000 0.470", "O 0.000 1.955 -0.470", "O 0.000 0.000 -2.086", "O 0.000 0.000 2.086", "Ti -1.914 0.000 2.450", "Ti 0.000 -1.914 -2.450", "Ti 1.914 0.000 2.450", "Ti 0.000 1.914 -2.450", "Ti 0.000 -3.806 -0.015", "Ti 0.000 3.806 -0.015", "Ti 3.806 0.000 0.015", "Ti -3.806 0.000 0.015", "O 1.901 -1.894 2.819", "O -1.901 1.894 2.819", "O -1.894 -1.901 -2.819", "O -1.901 -1.894 2.819", "O 1.894 1.901 -2.819", "O 1.901 1.894 2.819", "O 1.894 -1.901 -2.819", "O -1.894 1.901 -2.819"]}, "lattice_strain": {"method": "r²SCAN in VASP 6.6.1 (our patched build): the doped cell's stress, less the undoped cell's and corrected for the plane waves' cutoff and the forces left on its atoms, over the host's stiffness. This is the strain that would free the cell, to first order, averaged over the dopant's orientations. It includes the free carriers' own effect. The bands below are at the undoped lattice, and the gap's further change is the undoped host's under this strain, in r²SCAN.", "known_error": "Against measured lattices, for 17 dopants in Si, Ge, diamond, GaAs, GaSb and two oxides, the median error in the strain over the dopants' density was 0.25 Å³, or 9%, with every sign right, which passed our check. In those oxides, Nb's in SrTiO₃ was 1% too large, and Sn's in In₂O₃ 37% too small. It has no layered host.", "mean_linear_strain_percent": 0.109, "by_axis_percent": {"across c": 0.076, "along c": 0.175}, "linear_strain_over_the_dopants'_density_ang3": 2.38, "gap's_further_change_eV": 0.0}, "bands": {"method": "Each method is a self-consistent run in VASP 6.6.1 (our patched build) on the structure above, with a Gaussian smearing of 0.08 eV and no spin–orbit coupling. Our own script unfolds its orbitals by projecting them on the host's Bloch states. A doped cell's band edge is where most of the weight of the host's edge state has gone, so the dopant's own states may lie in the gap beyond it. Where the dopant splits degenerate states, an edge or valley is the mean of those that fold onto one k-point of the cell. Changes are from the same cell with no dopant, and an edge's own shift is against the mean potential at the cores of the host's atoms beyond the dopant's neighbours. A share on an atom is that of the weight within all the atoms' spheres. Carriers count as free where over half of their orbital (or 35%, if that gives a whole number of them) lies on the host's few states nearest the edge, or nearly all on its nearest dozen, and the edge itself holds some. Two filled orbitals that share one such state evenly count as one. The plane waves reach 430 eV, with the PAW files Hf_pv, O_GW and Ti_sv. The array folds host states near the conduction edge onto each other, and the dopant's self-consistent potential mixes them. The scattering potential is the root-mean-square matrix element between those that first become nearly level, about 0.12 eV from the edge and 0.66 Å⁻¹ apart, times the cell's volume. Where a second band is nearly level at the same wavevector, the mean includes the element with it too, which may be zero by symmetry. In the Born approximation the rate of scattering between them goes as its square. It isn't a mobility, and says nothing of scattering between other states. It's left out where the dopant mixes them strongly with further levels.", "known_error": "For 11 isovalent dopants in tetrahedral hosts and In₂O₃, HSE06's change of gap, with the lattice free, always had the measured sign, and a median error of 0.02 eV, or 18% (15 to 34% in the meta-GGAs). It missed our check on the differences between one host's dopants. In our tests on F in ZnO and Al in Si, a cutoff of 620 eV with finer grids moved the meta-GGAs' change of gap, Fermi level and mass by at most 1%. For Al in 54 atoms of Si, a finer k-mesh moved HSE06's by 3%, 1% and under 1%. The array's shape matters. For 147 dopants in two shapes of cell, scaled to one concentration, r²SCAN's change of gap differed by a median of 0.012 eV (28% of it), and for one in ten by over 0.04 eV, or more than its own size.", "r²SCAN, a meta-GGA": {"k_mesh": "3×3×3, through Γ", "spin": "It was run without spin.", "outcome": "It gives no free carriers.", "undoped_gap_eV": 2.548, "gap_change_eV": 0.017, "conduction_edge": {"shift_eV": 0.012, "weight_kept_percent": 99, "on_the_dopant_percent": 0.2}, "valence_edge": {"shift_eV": -0.005, "weight_kept_percent": 100, "on_the_dopant_percent": 0.1}, "gap_between_the_cell's_filled_and_empty_bands_at_the_k_points_run_eV": 2.563, "conduction_band_at_the_level_that_one_electron_for_each_dopant_would_reach": {"slope_over_the_undoped_band's": 1.0, "at_each_pair_of_k_points": [1.0, 1.0], "with_only_the_seven_nearest_put_down_to_the_array": 1.0, "with_the_array's_own_slowing": 0.99, "weight_kept_percent": 98, "on_the_dopant_percent": 0.1, "on_the_replaced_atom_when_undoped_percent": 1.5}, "scattering_potential_for_electrons_eV_ang3": 38.0}, "TASK, a meta-GGA made for band gaps": {"k_mesh": "3×3×3, through Γ", "spin": "It was run without spin.", "outcome": "It gives no free carriers.", "undoped_gap_eV": 2.993, "gap_change_eV": 0.019, "conduction_edge": {"shift_eV": 0.015, "weight_kept_percent": 99, "on_the_dopant_percent": 0.2}, "valence_edge": {"shift_eV": -0.004, "weight_kept_percent": 100, "on_the_dopant_percent": 0.1}, "gap_between_the_cell's_filled_and_empty_bands_at_the_k_points_run_eV": 3.01, "conduction_band_at_the_level_that_one_electron_for_each_dopant_would_reach": {"slope_over_the_undoped_band's": 1.0, "at_each_pair_of_k_points": [1.0, 1.0], "with_only_the_seven_nearest_put_down_to_the_array": 1.0, "with_the_array's_own_slowing": 0.99, "weight_kept_percent": 98, "on_the_dopant_percent": 0.1, "on_the_replaced_atom_when_undoped_percent": 1.5}, "scattering_potential_for_electrons_eV_ang3": 37.0}, "LAK, a meta-GGA made for gaps and bonding": {"k_mesh": "3×3×3, through Γ", "spin": "It was run without spin.", "outcome": "It gives no free carriers.", "undoped_gap_eV": 2.74, "gap_change_eV": 0.018, "conduction_edge": {"shift_eV": 0.013, "weight_kept_percent": 99, "on_the_dopant_percent": 0.2}, "valence_edge": {"shift_eV": -0.005, "weight_kept_percent": 100, "on_the_dopant_percent": 0.1}, "gap_between_the_cell's_filled_and_empty_bands_at_the_k_points_run_eV": 2.757, "conduction_band_at_the_level_that_one_electron_for_each_dopant_would_reach": {"slope_over_the_undoped_band's": 1.0, "at_each_pair_of_k_points": [1.0, 1.0], "with_only_the_seven_nearest_put_down_to_the_array": 1.0, "with_the_array's_own_slowing": 0.99, "weight_kept_percent": 98, "on_the_dopant_percent": 0.1, "on_the_replaced_atom_when_undoped_percent": 1.5}, "scattering_potential_for_electrons_eV_ang3": 37.0}, "no_result": {"HSE06": "It wasn't run in this cell."}, "agreement": "The methods agree on the number of free carriers. At the undoped lattice the gap widens in r²SCAN, TASK and LAK."}, "run_times": ["PBEsol relaxation of a doped cell in VASP, 6 runs (96 atoms): 834 to 2,082 s each on 8 vCPUs (Intel Xeon).", "r²SCAN relaxation of a doped cell in VASP, 3 runs (96 to 192 atoms): 715 to 8,975 s each on 32 vCPUs (AMD EPYC, Intel Xeon).", "r²SCAN bands of the doped cell in VASP (192 atoms): 4,982 s on 32 vCPUs (AMD EPYC).", "r²SCAN bands of the undoped cell in VASP (192 atoms): 6,708 s on 32 vCPUs (AMD EPYC).", "TASK bands of the doped cell in VASP (192 atoms): 4,116 s on 32 vCPUs (AMD EPYC).", "TASK bands of the undoped cell in VASP (192 atoms): 9,310 s on 32 vCPUs (AMD EPYC).", "LAK bands of the doped cell in VASP (192 atoms): 3,500 s on 32 vCPUs (AMD EPYC).", "LAK bands of the undoped cell in VASP (192 atoms): 3,326 s on 32 vCPUs (Intel Xeon).", "r²SCAN stress of the doped cell in VASP (192 atoms): 7,692 s on 32 vCPUs (AMD EPYC).", "r²SCAN stress of the undoped cell in VASP (192 atoms): 6,892 s on 32 vCPUs (AMD EPYC)."]}